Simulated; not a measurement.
{"formula": "Cs3Sb2Br3Cl6", "space_group": "P-3m1", "property": "Mössbauer parameters", "of": {"nucleus": "121Sb"}, "method": {"name": "r²SCAN+rVV10", "program": "dft", "known_error": "In our tests its isomer shifts missed 16 measured ones by 0.5 mm/s on average, and its quadrupole couplings missed 83 measured ones of various elements, three of them Sb's, by 10% in the median."}, "notes": ["The parameters are for atoms at rest. Velocities are for the γ ray of 37.13 keV. The coupling is eQVzz, for the ground level's tabulated quadrupole moment Q of −543 mb (Stone, IAEA, INDC(NDS)-0833, 2021).", "The isomer shift is against InSb, from the density at the nucleus by a straight line that is fitted to the measured shifts of 16 sites. In our tests that line put InSb itself at +0.47 mm/s, and not at zero. How well it ranks similar crystals hasn't been tested.", "Spin–orbit coupling is left out, which can move the gradients at and beside Sb. In our tests it moved some heavy elements' by next to nothing, and Bi's in Bi₂Se₃ by over half.", "The remaining notes are on the crystal's structure and ground state.", "The gap of a halide in r²SCAN+rVV10 is typically 25 to 35% too narrow, by our tests.", "With spin–orbit coupling a gap in r²SCAN+rVV10 is usually too narrow, so it needn't be nearer the real one than the gap without."], "values": {"sites": {"Sb": {"isomer_shift_mm_per_s": -8.98, "quadrupole_coupling_mm_per_s": 2.4, "Vzz_1e21_V_per_m2": -5.47, "asymmetry": 0, "Vzz_axis": "along c"}}}, "structure": {"cell": {"a": 7.662, "c": 9.451}, "sites": [["Cs", "1a", 0, 0, 0], ["Cs", "2d", "1/3", "2/3", 0.3359], ["Sb", "2d", "1/3", "2/3", 0.7989], ["Br", "3e", 0.5, 0, 0], ["Cl", "6i", 0.1743, 0.8257, 0.6553]], "relaxed_in": "r²SCAN+rVV10", "starting_structure": "a calculated one, made by putting other elements into a structure from the Materials Project or the Crystallography Open Database and relaxing it with the learned potential PET-OMat"}, "ground_state": {"method": "r²SCAN+rVV10", "program": "dft", "energy_above_hull_meV_per_atom": 13, "magnetic_order": "none"}, "notes_on_the_results": {"notes": ["By Löwdin's projections, Sb's valence shell holds 1.91 s and 2.06 p electrons, of which the p orbital along the axis of Vzz holds 0.72 electrons, and the two across it 0.67 each on average. These counts move charge from anions to cations, so they compare only between sites with like neighbours, and to about 0.03 electron. In our tests an imbalance of under 0.2 electron followed the gradient poorly. In a few test crystals an s electron was worth about −19 mm/s of shift, and a p electron +1."]}, "run_times": {"this_property": ["r²SCAN+rVV10 single point with electric field gradients (14 atoms, 100 k-points): 38 s on 4 vCPUs (Intel Xeon).", "r²SCAN+rVV10 single point (14 atoms, 100 k-points): 24 s on 4 vCPUs (Intel Xeon).", "Together these used 4.1 vCPU-minutes."]}}